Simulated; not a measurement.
{"formula": "La5Y3Se8", "space_group": "R-3m", "property": "orbital make-up of the electronic states", "method": {"name": "r²SCAN+rVV10, with Löwdin's projections of the states", "program": "our DFT code", "known_error": "In our tests on 61 crystals, our DFT code and VASP agreed within 0.05 eV on a centre and 1 point on a share nine times in ten, but another choice of orbitals often changes a share by 10 to 60% of itself, and typically moves a centre by 0.1 eV, or by 0.3 for an early metal's d and 0.7 for a metal's p."}, "notes": ["Our DFT code projects the states on free atoms' orbitals, made orthogonal by Löwdin's method, and our own script averages over energy, so counts and shares are approximate.", "A shell's centre is the mean energy of the middle 80% of its filled states, over all its element's atoms, and its marks are the means around their 10% and 90% points. Its count includes its share of the bonds, so a formally empty shell has one too.", "Energies are from the Fermi level, and states are counted down to −12 eV, or −17 for La 5d, Y 4d and Se 4p. A shell may have gaps between its marks, so its centre is a mean and needn't be a level. Weight in a distant band can pull a mark far out, and the centre too.", "Densities of states are of both spins, and are converged to about 5%, except beside narrow peaks and in dips. Those at the Fermi level are averaged over about 0.1 eV, so beside a steep edge they take in its tail.", "The rest of the states lies in shells that aren't named, such as most elements' outer s, or in no orbital, as between the atoms. Most metals' empty p shells aren't projected on, so their neighbours' counts and shares take in part of that weight.", "The d shells of La and Y are wide enough to take in part of the neighbours' states, so their weight in the filled states and at the Fermi level can be too high.", "The f shell of La is empty in the free atom, so its count is mixed in from other states, and its weight in the filled states and at the Fermi level depends much on the projection.", "These states are calculated without spin–orbit coupling, which would split Se 4p."], "values": {"filled_shells": {"La 5d": {"electrons_per_atom": 2.2, "centre_eV": null, "lower_mark_eV": null, "upper_mark_eV": -0.3}, "La 4f": {"electrons_per_atom": 0.2, "centre_eV": -2.25, "lower_mark_eV": -5.0, "upper_mark_eV": -0.1}, "Y 4d": {"electrons_per_atom": 2.1, "centre_eV": null, "lower_mark_eV": null, "upper_mark_eV": -0.3}, "Se 4p": {"electrons_per_atom": 4.5, "centre_eV": -4.75, "lower_mark_eV": -5.8, "upper_mark_eV": -3.9}}, "states_at_the_fermi_level_per_eV_per_atom": 0.53, "mean_states_per_eV_per_atom_in_ranges_from_the_fermi_level": {"−1.5 to 0 eV": 0.31, "−0.3 to 0 eV": 0.49, "0 to 0.3 eV": 0.63, "0 to 1.5 eV": 1.11}, "shares_at_the_fermi_level_percent": {"La 5d": 49, "Y 4d": 25, "La 4f": 13, "Se 4p": 7, "the rest": 7}, "states_at_the_fermi_level_per_eV_per_atom_of_its_element": {"La 5d": 0.83, "La 4f": 0.22, "Y 4d": 0.71, "Se 4p": 0.07}}, "structure": {"cell": {"a": 8.382, "c": 20.805}, "sites": [["La", "3a", 0, 0, 0], ["La", "3b", 0, 0, 0.5], ["La", "9d", 0.5, 0, 0.5], ["Y", "9e", 0.5, 0, 0], ["Se", "6c", 0, 0, 0.2565], ["Se", "18h", 0.1621, 0.8379, 0.5879]], "relaxed_in": "r²SCAN+rVV10", "starting_structure": "a calculated one from the Alexandria database"}, "ground_state": {"method": "r²SCAN+rVV10", "program": "our DFT code", "energy_above_hull_meV_per_atom": 8, "magnetic_order": "none"}, "notes_on_the_results": {"notes": ["Part of La 5d lies far down, among the s bands, which pull its lower mark down to −9.7 eV, and can pull its centre too, which comes out at −3.37 eV, so neither is given as a value.", "Part of Y 4d lies far down, among the s bands, which pull its lower mark down to −10.0 eV, and can pull its centre too, which comes out at −3.64 eV, so neither is given as a value.", "Within 1.5 eV of the Fermi level the density of states, per eV and atom and averaged over about 0.1 eV, is highest (4.08) at the upper end of that range. Within 1.5 eV of the Fermi level it is lowest (0.13) at the lower end of that range."]}, "run_times": {"this_property": ["Our DFT code, r²SCAN+rVV10 single point with density of states (16 atoms, 5×5×5 k-mesh, 10×10×10 k-mesh for the density of states): 59 s on 16 vCPUs (AMD EPYC)."]}}